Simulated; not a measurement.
{"formula": "CrCoP2", "space_group": "Pmn2_1", "property": "magnetic ground state among collinear orders", "method": {"name": "r²SCAN", "program": "dft", "known_error": "On metals of V to Ni other than oxides and halides in our tests, it told rightly whether a magnet has a net moment or is an antiferromagnet in 82 of 96, made strong magnets' net moments 14% too large on average, and gave moments to 13 of 22 that have no magnetic order. Its competing phases and elements may have used any of our builds. Put on one zero, their energies agreed within 0.13 meV per atom in nine of ten, but about one magnetic run in fifty ended in another state."}, "notes": ["The moments are spins alone, and a site's is that within a sphere whose radius is about 0.4 of its atom's shortest bond.", "A label such as P1 counts that element's sites, in the structure's order.", "Moments that are too large can reverse the polarisation's sign, as they do in iron.", "r²SCAN puts the magnetic metals Cr, Fe and Co too low in energy beside many of their compounds, so one that has been made can seem unstable, most of all where that element is among its competing phases.", "In our tests r²SCAN made most magnetic metals' net moments too large, a few by over half. A weak moment can be several times too large, and even a large one may not be real."], "caution": "Some of these results are doubtful; see the notes after them.", "structure": {"cell": {"a": 3.321, "b": 5.146, "c": 5.78}, "sites": [["Cr", "2a", 0, 0.2431, 0], ["Co", "2a", 0, 0.751, 0.0967], ["P", "2a", 0, 0.0684, 0.3776], ["P", "2a", 0, 0.5487, 0.7211]], "relaxed_in": "r²SCAN", "starting_structure": "a calculated one from the Open Quantum Materials Database"}, "values": {"magnetic_order": "ferromagnetic", "kind_of_order_is_decided_in_this_method": false, "net_moment_μB_per_formula_unit": 2.19, "magnetisation_T": 0.52, "site_moments_μB": {"Cr": 1.99, "Co": 0.11, "P1": -0.08, "P2": -0.09}, "spin_polarisation_at_fermi_level_percent": -46, "list_of_orders": [{"order": "parallel spins", "energy_meV_per_magnetic_atom": 0}, {"order": "spins opposed in all of the Cr–Cr pairs at 3.32 Å, half at 4.17 Å, half at 4.25 Å and none at 5.15 Å", "energy_meV_per_magnetic_atom": 38}, {"order": "spins opposed in none of the Cr–Cr pairs at 3.32 Å, none at 4.17 Å, all at 4.25 Å and all at 5.15 Å", "energy_meV_per_magnetic_atom": 50}, {"order": "spins opposed in all of the Cr–Cr pairs at 3.32 Å, half at 4.17 Å, half at 4.25 Å and all at 5.15 Å", "energy_meV_per_magnetic_atom": 72}]}, "ground_state": {"method": "r²SCAN", "program": "dft", "energy_above_hull_meV_per_atom": 47}, "notes_on_the_results": {"notes": ["By their coarse meshes of k-points, the list's energies can be several meV off.", "The polarisation is averaged over about 0.1 eV, and is negative since it favours the minority spin.", "Another structure of this formula, one built by analogy with a form of MnCoP₂, in space group Pmc2_1, lies 14 meV per atom below the crystal.", "The magnetic order is undecided, since the lowest states are too close to rank with confidence. One of them has opposed spins and no net moment, and the values are for another.", "No state is clearly lower than this one, of those found from 31 collinear starts. The list's distances and energies, per Cr, are from rougher runs with fewer k-points, on one structure close to the final one. With the two compared states relaxed and with the full k-points, the best other state lies 0.2 meV per Cr lower. That is so slight that parallel spins are shown by convention. The list leaves out further states, from +79 up.", "The best other state has relaxed into a structure that differs from the ground state's by a strain of up to 3.5% and shifts of up to 0.04 Å. A start with parallel spins that is relaxed from there reaches no clearly lower form."]}}